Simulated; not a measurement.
{"formula": "EuCrO4", "space_group": "I4_1/amd", "property": "orbital make-up of the electronic states", "method": {"name": "r²SCAN, with Löwdin's projections of the states", "program": "our DFT code", "known_error": "In our tests on 61 crystals, our DFT code and VASP agreed within 0.05 eV on a centre and 1 point on a share nine times in ten, but another choice of orbitals often changes a share by 10 to 60% of itself, and typically moves a centre by 0.1 eV, or by 0.3 for an early metal's d and 0.7 for a metal's p."}, "notes": ["Our DFT code projects the states on free atoms' orbitals, made orthogonal by Löwdin's method, and our own script averages over energy, so counts and shares are approximate.", "A shell's centre is the mean energy of the middle 80% of its filled states, over all its element's atoms, and its marks are the means around their 10% and 90% points. Its count includes its share of the bonds, so a formally empty shell has one too.", "What a shell has below the lowest energy that is counted, as in the 2s bands of N, O and F, is left out, so its count can be short.", "Energies are from the Fermi level, and states are counted down to −12 eV. A shell may have gaps between its marks, so its centre is a mean and needn't be a level. Weight in a distant band can pull a mark far out, and the centre too.", "Densities of states are of both spins, and are converged to about 5%, except beside narrow peaks and in dips. Those at the Fermi level are averaged over about 0.1 eV, so beside a steep edge they take in its tail.", "The rest of the states lies in shells that aren't named, such as most elements' outer s, or in no orbital, as between the atoms. Most metals' empty p shells aren't projected on, so their neighbours' counts and shares take in part of that weight.", "The d shell of Eu is wide enough to take in part of the neighbours' states, so its weight in the filled states and at the Fermi level can be too high.", "These states are calculated without spin–orbit coupling, which would split Eu 4f.", "The remaining notes are on the crystal's structure and ground state.", "r²SCAN can make the volume of a compound of divalent Eu 5% too small. It also binds trivalent Eu too weakly, by about 0.6 eV for each Eu atom beyond its usual error, in our test against measurement.", "r²SCAN can give a metal moments that are too large, or that the real one lacks, and can choose the wrong order."], "caution": "The crystal's structure or ground state is in some doubt; see the notes after the results.", "structure": {"origin_choice": 2, "cell": {"a": 7.328, "c": 6.371}, "sites": [["Eu", "4a", 0, 0.75, 0.125], ["Cr", "4b", 0, 0.25, 0.375], ["O", "16h", 0, 0.071, 0.2138]], "relaxed_in": "r²SCAN", "starting_structure": "a measured one from the Crystallography Open Database"}, "values": {"filled_shells": {"Eu 5d": {"electrons_per_atom": 1.0, "centre_eV": -5.12, "lower_mark_eV": -6.5, "upper_mark_eV": -3.2}, "Eu 4f": {"electrons_per_atom": 6.5, "centre_eV": -0.49, "lower_mark_eV": -0.8, "upper_mark_eV": -0.2}, "Cr 3d": {"electrons_per_atom": 3.9, "centre_eV": -5.93, "lower_mark_eV": -6.6, "upper_mark_eV": -3.2}, "O 2p": {"electrons_per_atom": 4.7, "centre_eV": -4.64, "lower_mark_eV": -6.4, "upper_mark_eV": -3.1}}, "states_at_the_fermi_level_per_eV_per_atom": 0.58, "mean_states_per_eV_per_atom_in_ranges_from_the_fermi_level": {"−1.5 to 0 eV": 0.77, "−0.3 to 0 eV": 0.91, "0 to 0.3 eV": 0.48, "0 to 1.5 eV": 0.45}, "shares_at_the_fermi_level_percent": {"Eu 4f": 67, "Cr 3d": 17, "O 2p": 11, "Eu 5d": 2, "the rest": 2}, "states_at_the_fermi_level_per_eV_per_atom_of_its_element": {"Eu 5d": 0.061, "Eu 4f": 2.35, "Cr 3d": 0.6, "O 2p": 0.1}}, "ground_state": {"method": "r²SCAN", "program": "our DFT code", "energy_above_hull_meV_per_atom": 0, "magnetic_order": "ferromagnetic"}, "notes_on_the_results": {"notes": ["Within 1.5 eV of the Fermi level the density of states, per eV and atom and averaged over about 0.1 eV, is highest (2.18) at −0.65 eV. It stays above half of that from −0.78 to −0.23 eV. Unaveraged, it is under 0.002, as in a gap or a very light band, from about −2.66 to −0.81 eV.", "The remaining notes are on the crystal's structure and ground state.", "Its Eu has a moment of about 6 μB, which marks it as trivalent, or nearly so. The real trivalent ion has no moment in its ground state, since its orbital moment, which is left out here, cancels its spin. r²SCAN also puts its one empty majority-spin 4f level at or just above the Fermi level, which closes any real gap or makes it far too narrow.", "The Cr ions lie on a symmetry axis and, by a rough count from the net moment, may have their d level partly filled, and no run started from a Jahn–Teller distortion that alternates from ion to ion. So r²SCAN could have missed a gap that needs such a distortion, or an order of the orbitals or charges.", "r²SCAN puts europium's filled 4f states too high, which often closes a gap, and then makes its magnetic order unreliable. In that functional the crystal's electrons nearly fill whole bands, so the real one may well be a semiconductor."]}, "run_times": {"this_property": ["Our DFT code, r²SCAN single point with density of states (12 atoms, 8×8×8 k-mesh, 14×14×14 k-mesh for the density of states, spin-polarised): 70 s on 16 vCPUs (AMD EPYC)."]}}